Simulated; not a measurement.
{"series": "Core levels after adsorption of CoCp2 on the close-packed faces of bare metals", "what_changes": "the metal", "about": "These values are gathered from the members' own records, and the series may have further members that aren't given here. A pair of members is compared in the methods that have both. The methods disagree on it if two put it in opposite orders, each by more than any stated margin, and it's otherwise too close to tell if one is within that margin. Signs are counted likewise. A percentage is null where the mean size is within the margin. Agreement between methods doesn't show that they're right.", "quantities": [{"quantity": "Co 2p3/2 binding energy from the Fermi level, in eV", "methods_and_checks": ["Plane-wave PAW DFT in VASP 6.6.1, as the difference of total energies with and without a core hole, corrected on a surface for the hole's periodic images. Each functional takes the same structure, which r²SCAN+rVV10 in our DFT code relaxed, mostly from a learned potential's proposal. Each element's binding energies are tied to one measured line, so the functionals' agreement on their size shows little, and it's their changes between members that test them. The runs have a frozen core, and on our test molecules r²SCAN's 2p shifts of Al, Si, P and S were on average 6 to 7% larger than all-electron PySCF's, by up to 0.6 eV, and some metals' were off by as large a share or more. A small shift whose initial- and final-state parts nearly cancel can be off by a larger one. A member with unlike atoms of an element gives the sort that its note names. Unless the quantity names an element, that atom can be of another element from one member to the next, as the one that binds comes first. Outside metals each face has its own zero, its vacuum level, so a change of binding energy between faces includes that of their potentials, and spectra wouldn't show it as it stands. Members can differ in their site and coverage, and their own records have the known errors."], "members": [{"member": "bare Co(0001)", "note": "2p3/2 of Co in CoCp2, bonded to 2 C, and to 4 Co of the surface; its own record has a doubt; its sort is unchecked against measurements", "r²SCAN": 777.95, "RPBE": 777.66, "PBEsol": 777.71}, {"member": "bare Mo(110)", "note": "2p3/2 of Co in CoCp2, bonded to 5 C, and to 4 Mo of the surface; its own record has a doubt; its sort is unchecked against measurements", "r²SCAN": 778.59, "RPBE": 778.66, "PBEsol": 778.68}, {"member": "bare Ru(0001)", "note": "2p3/2 of Co in CoCp2, bonded to 10 C; its own record has a doubt; its sort is unchecked against measurements", "r²SCAN": 778.36, "RPBE": 778.31, "PBEsol": 778.32}, {"member": "bare Rh(111)", "note": "2p3/2 of Co in CoCp2, bonded to H and 4 C, and to 3 Rh of the surface; its own record has a doubt; its sort is unchecked against measurements", "r²SCAN": 778.02, "RPBE": 777.7, "PBEsol": 777.7}, {"member": "bare Ir(111)", "note": "2p3/2 of Co in CoCp2, bonded to 6 C, and to 3 Ir of the surface; its own record has a doubt; its sort is unchecked against measurements", "r²SCAN": 778.26, "RPBE": 778.27, "PBEsol": 778.3}], "agreement": {"margin": 0.1, "all methods": {"on_each_member's_sign": {"agree": 5, "disagree": 0}, "on_each_pair's_order": {"agree": 8, "disagree": 0, "too_close_to_tell": 2}}, "RPBE against r²SCAN": {"on_each_member's_sign": {"agree": 5, "disagree": 0}, "on_each_pair's_order": {"agree": 8, "disagree": 0, "too_close_to_tell": 2}, "mean_difference": -0.116, "mean_absolute_difference_as_percent_of_the_mean_size": 0.0, "mean_absolute_difference_in_changes_between_members_as_percent_of_their_mean_size": 66.7}, "PBEsol against r²SCAN": {"on_each_member's_sign": {"agree": 5, "disagree": 0}, "on_each_pair's_order": {"agree": 8, "disagree": 0, "too_close_to_tell": 2}, "mean_difference": -0.094, "mean_absolute_difference_as_percent_of_the_mean_size": 0.0, "mean_absolute_difference_in_changes_between_members_as_percent_of_their_mean_size": 67.9}}}, {"quantity": "C 1s binding energy from the Fermi level, in eV", "methods_and_checks": ["Plane-wave PAW DFT in VASP 6.6.1, as the difference of total energies with and without a core hole, corrected on a surface for the hole's periodic images. Each functional takes the same structure, which r²SCAN+rVV10 in our DFT code relaxed, mostly from a learned potential's proposal. Each element's binding energies are tied to one measured line, so the functionals' agreement on their size shows little, and it's their changes between members that test them. The runs have a frozen core, and on our test molecules r²SCAN's 2p shifts of Al, Si, P and S were on average 6 to 7% larger than all-electron PySCF's, by up to 0.6 eV, and some metals' were off by as large a share or more. A small shift whose initial- and final-state parts nearly cancel can be off by a larger one. A member with unlike atoms of an element gives the sort that its note names. Unless the quantity names an element, that atom can be of another element from one member to the next, as the one that binds comes first. Outside metals each face has its own zero, its vacuum level, so a change of binding energy between faces includes that of their potentials, and spectra wouldn't show it as it stands. Members can differ in their site and coverage, and their own records have the known errors."], "members": [{"member": "bare Co(0001)", "note": "1s of C in CoCp2, bonded to H and 2 C, and to 3 Co of the surface; its own record has a doubt; its sort is unchecked against measurements", "r²SCAN": 284.56, "RPBE": 284.57, "PBEsol": 284.67}, {"member": "bare Mo(110)", "note": "1s of C in CoCp2, bonded to H and 2 C, and to 3 Mo of the surface; its own record has a doubt; its sort is unchecked against measurements", "r²SCAN": 284.45, "RPBE": 284.5, "PBEsol": 284.63}, {"member": "bare Ru(0001)", "note": "1s of C in CoCp2, bonded to H, 2 C and Co, and to Ru of the surface; its sort is unchecked against measurements", "r²SCAN": 284.68, "RPBE": 284.78, "PBEsol": 284.88}, {"member": "bare Rh(111)", "note": "1s of C in CoCp2, bonded to H and 2 C, and to Rh of the surface; its own record has a doubt; its sort is unchecked against measurements", "r²SCAN": 284.22, "RPBE": 284.23, "PBEsol": 284.31}, {"member": "bare Ir(111)", "note": "1s of C in CoCp2, bonded to H and 2 C, and to Ir of the surface; its own record has a doubt; its sort is unchecked against measurements", "r²SCAN": 283.62, "RPBE": 283.71, "PBEsol": 283.82}], "agreement": {"margin": 0.1, "all methods": {"on_each_member's_sign": {"agree": 5, "disagree": 0}, "on_each_pair's_order": {"agree": 9, "disagree": 0, "too_close_to_tell": 1}}, "RPBE against r²SCAN": {"on_each_member's_sign": {"agree": 5, "disagree": 0}, "on_each_pair's_order": {"agree": 9, "disagree": 0, "too_close_to_tell": 1}, "mean_difference": 0.052, "mean_absolute_difference_as_percent_of_the_mean_size": 0.0, "mean_absolute_difference_in_changes_between_members_as_percent_of_their_mean_size": 10.6}, "PBEsol against r²SCAN": {"on_each_member's_sign": {"agree": 5, "disagree": 0}, "on_each_pair's_order": {"agree": 9, "disagree": 0, "too_close_to_tell": 1}, "mean_difference": 0.156, "mean_absolute_difference_as_percent_of_the_mean_size": 0.1, "mean_absolute_difference_in_changes_between_members_as_percent_of_their_mean_size": 12.6}}}, {"quantity": "shift from the substrate's own line, of a surface atom that the species has changed, in eV", "methods_and_checks": ["Plane-wave PAW DFT in VASP 6.6.1, as the difference of total energies with and without a core hole, corrected on a surface for the hole's periodic images. Each functional takes the same structure, which r²SCAN+rVV10 in our DFT code relaxed, mostly from a learned potential's proposal. Each element's binding energies are tied to one measured line, so the functionals' agreement on their size shows little, and it's their changes between members that test them. The runs have a frozen core, and on our test molecules r²SCAN's 2p shifts of Al, Si, P and S were on average 6 to 7% larger than all-electron PySCF's, by up to 0.6 eV, and some metals' were off by as large a share or more. A small shift whose initial- and final-state parts nearly cancel can be off by a larger one. A member with unlike atoms of an element gives the sort that its note names. Unless the quantity names an element, that atom can be of another element from one member to the next, as the one that binds comes first. Outside metals each face has its own zero, its vacuum level, so a change of binding energy between faces includes that of their potentials, and spectra wouldn't show it as it stands. Members can differ in their site and coverage, and their own records have the known errors."], "members": [{"member": "bare Co(0001)", "note": "2p3/2 of surface Co bonded to H and 9 Co, and to C of the species; its own record has a doubt; its sort is unchecked against measurements", "r²SCAN": -0.08, "RPBE": -0.12, "PBEsol": -0.13}, {"member": "bare Mo(110)", "note": "3d5/2 of surface Mo bonded to 10 Mo, and to C of the species; its own record has a doubt; its sort is unchecked against measurements", "r²SCAN": -0.18, "RPBE": -0.21, "PBEsol": -0.21}, {"member": "bare Ru(0001)", "note": "3d5/2 of surface Ru bonded to 9 Ru, and to C of the species; its sort is unchecked against measurements", "r²SCAN": -0.37, "RPBE": -0.36, "PBEsol": -0.33}, {"member": "bare Rh(111)", "note": "3d5/2 of surface Rh bonded to 9 Rh, and to C of the species; its own record has a doubt; its sort is unchecked against measurements", "r²SCAN": -0.19, "RPBE": -0.2, "PBEsol": -0.22}, {"member": "bare Ir(111)", "note": "4f7/2 of surface Ir bonded to 9 Ir, and to C of the species; its own record has a doubt; its sort is unchecked against measurements", "r²SCAN": -0.38, "RPBE": -0.36, "PBEsol": -0.36}], "agreement": {"margin": 0.1, "all methods": {"on_each_member's_sign": {"agree": 4, "disagree": 0, "too_close_to_tell": 1}, "on_each_pair's_order": {"agree": 6, "disagree": 0, "too_close_to_tell": 4}}, "RPBE against r²SCAN": {"on_each_member's_sign": {"agree": 4, "disagree": 0, "too_close_to_tell": 1}, "on_each_pair's_order": {"agree": 6, "disagree": 0, "too_close_to_tell": 4}, "mean_difference": -0.01, "mean_absolute_difference_as_percent_of_the_mean_size": 9.2, "mean_absolute_difference_in_changes_between_members_as_percent_of_their_mean_size": 20.3}, "PBEsol against r²SCAN": {"on_each_member's_sign": {"agree": 4, "disagree": 0, "too_close_to_tell": 1}, "on_each_pair's_order": {"agree": 6, "disagree": 0, "too_close_to_tell": 4}, "mean_difference": -0.01, "mean_absolute_difference_as_percent_of_the_mean_size": 14.2, "mean_absolute_difference_in_changes_between_members_as_percent_of_their_mean_size": 29.1}}}]}